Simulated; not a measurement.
{"formula": "ScNiSb", "space_group": "F-43m", "property": "self-trapping of a carrier as a small polaron", "of": {"carrier": "hole"}, "method": {"name": "r²SCAN supercell at one k-point, searched from several distortions in PBEsol, with the carrier's self-interaction avoided by taking its energy from an orbital of the distorted, neutral cell and its forces from a run with a twentieth of it", "program": "VASP 6.6.1, with our DFT code for the permittivities", "known_error": "In 34 cases in oxides and halides, of which only three were free holes, it agreed with measurement on whether a carrier traps itself."}, "notes": ["The values leave out spin–orbit coupling."], "caution": "The crystal's structure or ground state is in some doubt; see the notes after the results.", "structure": {"cell": {"a": 6.077}, "sites": [["Sc", "4a", 0, 0, 0], ["Ni", "4c", 0.25, 0.25, 0.25], ["Sb", "4b", 0.5, 0.5, 0.5]], "relaxed_in": "r²SCAN", "starting_structure": "a calculated one from the Materials Project"}, "values": {"trapping_energy_eV": 0.0}, "ground_state": {"method": "r²SCAN", "program": "our DFT code", "energy_above_hull_meV_per_atom": 0, "magnetic_order": "none"}, "notes_on_the_results": {"notes": ["The supercell has 48 atoms, and its images lie 10.5 Å apart. In that cell, at one mean-value k-point, away from Γ, VASP relaxed three starting distortions with PBEsol, in which none bound the hole, and then the likeliest of them with r²SCAN. In r²SCAN, at that k-point, the undistorted cell's highest filled orbital is 49% on Sc, 37% on Ni and 14% on Sb, counting only what lies within spheres about the atoms.", "No self-trapped hole was found. From the likeliest starting structure it spread too far to count as localised in both functionals, even when the forces that it exerts on the atoms were artificially increased. So the trapping energy is given as 0. A large polaron, wider than the cell, isn't ruled out.", "A starting distortion around a single atom was calculated for Sc, Ni and Sb. The ions of Ni are kept low-spin, and the method hasn't been tested on them.", "The remaining notes are on the crystal's structure and ground state.", "Without spin–orbit coupling, a narrow gap in r²SCAN of a compound of Sb, Te, Hg or Tl can be too wide as well as too narrow."]}, "run_times": {"this_property": ["Our DFT code, r²SCAN single point (3 atoms, 6×6×6 k-mesh): 3 s on 4 vCPUs (Intel Xeon Platinum 8488C).", "Our DFT code, r²SCAN DFPT Γ-point phonons, permittivity and Born charges with their ground state (3 atoms, 7×7×7 k-mesh, further k-points of its own for the field's response): 14 s on 4 vCPUs (AMD EPYC)."]}}